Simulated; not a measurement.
{"formula": "SrHgZn2F8", "space_group": "I-4", "property": "electric field gradients and quadrupole couplings", "method": {"name": "r²SCAN", "program": "dft", "known_error": "These runs use's own PAW data, which differ from the ground state's."}, "notes": ["The gradients are for atoms at rest. Vzz is the tensor's principal value of largest size. A coupling is the size of eQVzz/h, for the isotope's tabulated quadrupole moment Q (Stone, IAEA, INDC(NDS)-0833, 2021). A site's number counts its element's sites in the structure's order.", "Spin–orbit coupling is left out, which can move the gradients at and beside Hg. In our tests it moved some heavy elements' by next to nothing, and Bi's in Bi₂Se₃ by over half.", "We haven't compared a gradient at Hg with measurement, so the known error doesn't cover it.", "The remaining notes are on the crystal's structure and ground state.", "The gap of a halide in r²SCAN is typically 25 to 35% too narrow, by our tests.", "With spin–orbit coupling a gap in r²SCAN is usually too narrow, so it needn't be nearer the real one than the gap without."], "structure": {"cell": {"a": 5.381, "c": 11.344}, "sites": [["Sr", "2a", 0, 0, 0], ["Hg", "2c", 0, 0.5, 0.25], ["Zn", "2b", 0, 0, 0.5], ["Zn", "2d", 0, 0.5, 0.75], ["F", "8g", 0.1678, 0.2528, 0.4103], ["F", "8g", 0.1796, 0.7505, 0.8359]], "relaxed_in": "r²SCAN", "starting_structure": "a calculated one from the Alexandria database"}, "values": {"sites": {"Sr": {"Vzz_1e21_V_per_m2": -1.51, "asymmetry": 0.0, "isotope": "87Sr", "quadrupole_coupling_size_MHz": 11.1, "highest_NQR_line_MHz": 1.85}, "Hg": {"Vzz_1e21_V_per_m2": -1.38, "asymmetry": 0.0, "Vzz_axis": "along c", "isotope": "201Hg", "quadrupole_coupling_size_MHz": 12.9, "highest_NQR_line_MHz": 6.45}, "Zn1": {"Vzz_1e21_V_per_m2": 2.13, "asymmetry": 0.0, "isotope": "67Zn", "quadrupole_coupling_size_MHz": 6.29, "highest_NQR_line_MHz": 1.89}, "Zn2": {"Vzz_1e21_V_per_m2": 4.03, "asymmetry": 0.0, "isotope": "67Zn", "quadrupole_coupling_size_MHz": 11.9, "highest_NQR_line_MHz": 3.57}, "F1": {"Vzz_1e21_V_per_m2": 7.7, "asymmetry": 0.4}, "F2": {"Vzz_1e21_V_per_m2": 7.44, "asymmetry": 0.6}}}, "ground_state": {"method": "r²SCAN", "program": "dft", "energy_above_hull_meV_per_atom": 27, "magnetic_order": "none"}, "run_times": {"this_property": ["r²SCAN single point with electric field gradients (12 atoms, 245 k-points): 34 s on 4 vCPUs (Intel Xeon)."]}}